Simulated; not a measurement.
{"material": "Pm-3m YPt₃(110) on I4₁md NbP(101)", "family": "joints between two conductors", "design": {"substrate": "NbP", "film": "YPt3", "fit": 1}, "method": "One abrupt interface between two stoichiometric slabs in vacuum, at 0 K, with the film strained to the substrate. Each crystal was relaxed beforehand in r²SCAN+rVV10 in VASP. The learned potential PET-MAD ranked its faces and endings, and with D3 chose the arrangement, and but for a ferromagnet set the film's thinning and inner displacements and each slab's far face, which DFT holds as they are. r²SCAN+rVV10 in our DFT code (PAW, 480 eV, dipole correction) relaxed up to 6 Å on each side of the interface, and the same atoms of each slab alone, for up to three pairs of endings. The values are those of the pair with the highest work of separation less what its two cuts cost in the potential.", "check_against_measurements": {"summary": "The works were compared with published values for 30 pairs. The 6 pairs of solid elements, whose values rest on estimated surface energies, were 0.27 J/m² off (root mean square), but the 24 of a metal on a carbide, nitride or boride, mostly measured as liquid drops and then raised by 28% (the median by which the solid metals' calculated surface energies exceed their liquids' measured surface tensions), were 1.3 J/m² too high on average, and their differences hardly beat predicting none (1.15 against 1.26 J/m²). The work functions of 41 faces, nearly all of elements, were 0.31 eV off, and 0.11 eV too low on average. Works between other compounds, and the distance, are unchecked. About a fifth of the library was added after this comparison: most of its magnets, ordered alloys and semimetals, every crystal of over 24 atoms, and those with Pr, Nd or a noble gas.", "properties": {"work of separation": {"bar": "missed, with an error in a change of 1.18 J/m², against a bar of 0.45 and 1.44 for predicting no change", "least_change_taken_as_resolved": "1.45 J/m²"}, "contact potential": {"bar": "missed, with an error in a change of 0.41 eV, against a bar of 0.30 and 0.82 for predicting no change", "least_change_taken_as_resolved": "0.45 eV"}}}, "known_limit": "Where a line on other endings gives only their values, their warnings weren't printed. Such an ending may have a field, charge in its bands, next to no gap or rearranged atoms, as about half of those in a test of junctions did.", "warnings": ["Nothing tests whether the two crystals would react, or whether this interface could be grown. Other faces, endings or oxygen contents can give very different values."], "caution": "Some of these results are doubtful; see the notes after them.", "substrate": {"formula": "NbP", "space_group": "I4_1md", "lattice_lengths_A": [3.334, 3.334, 11.399], "face": "(101)", "cells_in_the_ending": 1, "outer_planes_before_relaxing": "P, Nb at 0.5 Å, Nb at 1.3 Å, P at 2.4 Å", "bare_work_function_eV": 4.5}, "film": {"formula": "YPt3", "space_group": "Pm-3m", "lattice_lengths_A": [4.088, 4.088, 4.088], "face": "(110)", "cells_in_the_ending": 1, "outer_planes_before_relaxing": "Pt₂, YPt at 1.4 Å, Pt₂ at 2.9 Å", "bare_work_function_eV": 4.87}, "fit": "5 cells of YPt₃(110) on 6 of NbP(101), with [1-1-2] along [010], in 118.8 Å² and 176 atoms; the film is strained by +0.6% and −0.1% in the plane and +0.0% along its normal", "values": {"work_of_separation_J_per_m2": 3.97, "shortest_distance_across_A": 2.2, "contact_potential_eV": 0.37}, "standard_errors": {}, "definitions": {"work_of_separation_J_per_m2": "The energy to part the interface into two relaxed slabs, with the film still strained.", "shortest_distance_across_A": "The shortest distance between an atom of the substrate and one of the film.", "contact_potential_eV": "The film's work function less the substrate's, on the bare faces that join."}, "search": ["the learned potential PET-MAD, with D3's dispersion, relaxed 64 placings of 6 pairs of endings, and has a work of separation of 4.11 J/m² for this one", "NbP ends, before relaxing and in one cell of its face, in P, Nb at 0.5 Å, Nb at 1.3 Å, P at 2.4 Å", "YPt₃ ends, before relaxing and in one cell of its face, in Pt₂, YPt at 1.4 Å, Pt₂ at 2.9 Å"], "other_endings": ["in the same DFT with NbP ending in P, P at 0.8 Å, Nb at 1.3 Å, Nb at 2.1 Å, which ranks 0.34 J/m² behind: contact potential −0.62 eV and work of separation 3.83 J/m²", "in the same DFT with YPt₃ ending in Pt, YPt at 1.4 Å, Pt₂ at 2.9 Å, which ranks 0.52 J/m² behind: contact potential −0.30 eV and work of separation 3.49 J/m²"], "bonding": "shortest distance across 2.20 Å (Pt–P, the film's atom first); contacts within 1.17 times their covalent radii and 0.7 Å of both atoms' shortest: Pt–P 8.4 per nm² at 2.20–2.63 Å, Pt–Nb 13.5 per nm² at 2.47–3.29 Å, Y–P 0.8 per nm² at 2.98 Å", "structure": {"cell_A": [[-10.003, 0.0, 0.0], [-3.334, -11.876, 0.0], [0.0, 0.0, 38.4]], "symbols": "P Nb Nb P P Nb Nb P P Nb Nb P P Nb Nb P P Nb Nb P P Nb Nb P P Nb Nb P P Nb Nb P P Nb Nb P P Nb Nb P P Nb Nb P P Nb Nb P P Nb Nb P P Nb Nb P P Nb Nb P P Nb Nb P P Nb Nb P P Nb Nb P P Nb Nb P P Nb Nb P P Nb Nb P P Nb Nb P P Nb Nb P P Nb Nb P Y Pt Pt Pt Y Pt Pt Pt Y Pt Pt Pt Y Pt Pt Pt Y Pt Pt Pt Y Pt Pt Pt Y Pt Pt Pt Y Pt Pt Pt Y Pt Pt Pt Y Pt Pt Pt Y Pt Pt Pt Y Pt Pt Pt Y Pt Pt Pt Y Pt Pt Pt Y Pt Pt Pt Y Pt Pt Pt Y Pt Pt Pt Y Pt Pt Pt Y Pt Pt Pt Y Pt Pt Pt", "substrate_atoms": 96, "positions_from_the_learned_potential_A": [[-6.68, -4.17, 7.41], [-8.33, -0.31, 8.62], [-8.34, -3.64, 9.26], [-6.67, -1.77, 9.77], [-6.67, -4.96, 10.65], [-8.33, -1.34, 11.68], [-8.33, -4.53, 12.49], [-6.67, -2.7, 13.02], [-6.67, -5.91, 13.82], [-8.35, -2.27, 14.89], [-8.34, -5.48, 15.68], [-6.68, -3.64, 16.16], [-8.34, -0.87, 17.02], [-8.39, -3.14, 17.99], [-6.63, -0.58, 18.83], [-6.68, -4.54, 18.98], [-3.35, -4.17, 7.41], [-5.0, -0.31, 8.62], [-5.0, -3.64, 9.26], [-3.33, -1.77, 9.77], [-3.34, -4.96, 10.65], [-5.0, -1.34, 11.68], [-5.0, -4.53, 12.49], [-3.33, -2.7, 13.02], [-3.33, -5.91, 13.82], [-4.99, -2.28, 14.87], [-4.98, -5.48, 15.68], [-3.3, -3.65, 16.2], [-4.99, -0.9, 16.97], [-4.97, -3.16, 17.94], [-3.4, -0.65, 18.89], [-3.4, -4.4, 19.5], [-8.35, -10.11, 7.41], [-10.0, -6.24, 8.62], [-10.0, -9.58, 9.26], [-8.33, -7.71, 9.77], [-8.34, -10.9, 10.65], [-10.0, -7.28, 11.68], [-10.0, -10.47, 12.49], [-8.34, -8.64, 13.02], [-8.34, -11.85, 13.82], [-10.01, -8.22, 14.86], [-10.01, -11.42, 15.69], [-8.35, -9.6, 16.15], [-9.99, -6.89, 16.99], [-9.96, -9.18, 18.01], [-8.34, -6.35, 18.79], [-8.33, -10.63, 19.32], [-10.01, -4.17, 7.41], [-1.66, -0.31, 8.62], [-1.67, -3.64, 9.26], [-10.0, -1.77, 9.77], [-10.0, -4.96, 10.65], [-1.67, -1.34, 11.68], [-1.67, -4.53, 12.49], [-10.0, -2.7, 13.02], [-10.0, -5.91, 13.82], [-1.66, -2.27, 14.88], [-1.66, -5.49, 15.7], [-10.02, -3.66, 16.2], [-1.68, -0.95, 17.04], [-1.63, -3.2, 18.1], [-9.99, -0.54, 18.88], [-9.94, -4.56, 19.4], [-5.01, -10.11, 7.41], [-6.67, -6.24, 8.62], [-6.67, -9.58, 9.26], [-5.0, -7.71, 9.77], [-5.0, -10.9, 10.65], [-6.67, -7.28, 11.68], [-6.67, -10.47, 12.49], [-5.0, -8.64, 13.02], [-5.0, -11.85, 13.82], [-6.66, -8.22, 14.89], [-6.66, -11.42, 15.69], [-4.98, -9.58, 16.25], [-6.63, -6.87, 17.02], [-6.75, -9.2, 17.99], [-4.94, -6.35, 18.91], [-5.04, -10.69, 19.13], [-11.68, -10.11, 7.41], [-3.33, -6.24, 8.62], [-3.33, -9.58, 9.26], [-11.67, -7.71, 9.77], [-11.67, -10.9, 10.65], [-3.33, -7.28, 11.68], [-3.33, -10.47, 12.49], [-11.67, -8.64, 13.02], [-11.67, -11.85, 13.82], [-3.33, -8.21, 14.9], [-3.34, -11.41, 15.72], [-11.68, -9.58, 16.24], [-3.34, -6.83, 17.04], [-3.3, -9.09, 18.17], [-11.63, -6.44, 18.78], [-11.61, -10.46, 19.4], [-10.63, -7.31, 30.99], [-12.29, -9.69, 30.77], [-9.78, -9.67, 29.64], [-8.14, -0.2, 29.64], [-12.29, -9.69, 28.05], [-10.62, -7.31, 28.15], [-8.13, -0.19, 26.64], [-9.78, -9.68, 26.64], [-10.64, -7.31, 25.17], [-12.3, -9.69, 25.12], [-9.87, -9.71, 23.69], [-8.06, -0.16, 23.72], [-12.49, -9.65, 22.1], [-10.65, -7.35, 22.16], [-8.15, -0.37, 20.98], [-9.73, -9.61, 20.88], [-0.62, -0.18, 30.99], [-2.29, -2.56, 30.77], [-9.78, -2.54, 29.64], [-1.47, -4.95, 29.64], [-2.29, -2.56, 28.05], [-0.62, -0.18, 28.15], [-1.46, -4.94, 26.64], [-9.78, -2.55, 26.64], [-0.59, -0.21, 25.23], [-2.28, -2.55, 25.13], [-9.78, -2.64, 23.68], [-1.45, -4.88, 23.75], [-2.39, -2.39, 22.05], [-0.47, -0.31, 22.39], [-1.6, -4.93, 21.03], [-9.69, -2.56, 20.7], [-3.96, -4.93, 30.99], [-5.62, -7.31, 30.77], [-3.11, -7.29, 29.64], [-4.8, -9.7, 29.64], [-5.62, -7.31, 28.05], [-3.95, -4.93, 28.15], [-4.8, -9.7, 26.64], [-3.11, -7.3, 26.64], [-3.94, -4.93, 25.22], [-5.61, -7.32, 25.27], [-3.09, -7.33, 23.72], [-4.8, -9.74, 23.75], [-5.61, -7.26, 22.54], [-3.96, -4.87, 22.38], [-5.37, -8.64, 20.23], [-3.14, -7.17, 20.86], [-7.29, -9.68, 30.99], [-5.62, -0.19, 30.77], [-3.11, -0.17, 29.64], [-4.8, -2.58, 29.64], [-5.62, -0.18, 28.05], [-7.29, -9.69, 28.15], [-4.8, -2.57, 26.64], [-3.11, -0.18, 26.64], [-7.32, -9.69, 25.25], [-5.62, -0.19, 25.14], [-3.11, -0.2, 23.78], [-4.77, -2.53, 23.7], [-5.45, -0.21, 22.14], [-7.33, -9.62, 22.45], [-4.93, -2.65, 20.63], [-5.89, -11.38, 21.19], [-7.29, -2.56, 30.99], [-8.96, -4.94, 30.77], [-6.44, -4.92, 29.64], [-8.14, -7.33, 29.64], [-8.96, -4.94, 28.05], [-7.29, -2.56, 28.15], [-8.13, -7.32, 26.64], [-6.45, -4.93, 26.64], [-7.3, -2.54, 25.18], [-8.97, -4.93, 25.18], [-6.48, -4.9, 23.84], [-8.16, -7.31, 23.81], [-8.94, -5.02, 22.26], [-7.26, -2.57, 22.27], [-8.07, -7.53, 20.93], [-6.38, -4.94, 21.14]], "relaxed_positions_A": [[-6.68, -4.17, 7.41], [-8.33, -0.31, 8.62], [-8.34, -3.64, 9.26], [-6.67, -1.77, 9.77], [-6.67, -4.96, 10.65], [-8.33, -1.34, 11.68], [-8.33, -4.53, 12.49], [-6.67, -2.7, 13.02], [-6.67, -5.91, 13.82], [-8.35, -2.26, 14.89], [-8.33, -5.47, 15.69], [-6.67, -3.63, 16.16], [-8.34, -0.88, 17.07], [-8.37, -3.17, 18.01], [-6.61, -0.56, 18.88], [-6.65, -4.57, 19.0], [-3.35, -4.17, 7.41], [-5.0, -0.31, 8.62], [-5.0, -3.64, 9.26], [-3.33, -1.77, 9.77], [-3.34, -4.96, 10.65], [-5.0, -1.34, 11.68], [-5.0, -4.53, 12.49], [-3.33, -2.7, 13.02], [-3.33, -5.91, 13.82], [-4.99, -2.27, 14.87], [-5.0, -5.47, 15.68], [-3.31, -3.65, 16.2], [-5.0, -0.89, 16.98], [-4.97, -3.16, 17.98], [-3.4, -0.58, 18.92], [-3.38, -4.39, 19.49], [-8.35, -10.11, 7.41], [-10.0, -6.24, 8.62], [-10.0, -9.58, 9.26], [-8.33, -7.71, 9.77], [-8.34, -10.9, 10.65], [-10.0, -7.28, 11.68], [-10.0, -10.47, 12.49], [-8.34, -8.64, 13.02], [-8.34, -11.85, 13.82], [-10.01, -8.21, 14.87], [-10.01, -11.41, 15.68], [-8.35, -9.59, 16.15], [-9.99, -6.88, 17.03], [-9.98, -9.2, 18.01], [-8.34, -6.35, 18.83], [-8.36, -10.6, 19.27], [-10.01, -4.17, 7.41], [-1.66, -0.31, 8.62], [-1.67, -3.64, 9.26], [-10.0, -1.77, 9.77], [-10.0, -4.96, 10.65], [-1.67, -1.34, 11.68], [-1.67, -4.53, 12.49], [-10.0, -2.7, 13.02], [-10.0, -5.91, 13.82], [-1.66, -2.27, 14.89], [-1.66, -5.49, 15.69], [-10.01, -3.65, 16.21], [-1.67, -0.93, 17.07], [-1.64, -3.21, 18.09], [-9.99, -0.53, 18.93], [-9.97, -4.56, 19.39], [-5.01, -10.11, 7.41], [-6.67, -6.24, 8.62], [-6.67, -9.58, 9.26], [-5.0, -7.71, 9.77], [-5.0, -10.9, 10.65], [-6.67, -7.28, 11.68], [-6.67, -10.47, 12.49], [-5.0, -8.64, 13.02], [-5.0, -11.85, 13.82], [-6.66, -8.2, 14.89], [-6.66, -11.41, 15.7], [-4.99, -9.58, 16.24], [-6.63, -6.86, 17.04], [-6.73, -9.19, 18.01], [-4.92, -6.36, 18.92], [-5.03, -10.67, 19.16], [-11.68, -10.11, 7.41], [-3.33, -6.24, 8.62], [-3.33, -9.58, 9.26], [-11.67, -7.71, 9.77], [-11.67, -10.9, 10.65], [-3.33, -7.28, 11.68], [-3.33, -10.47, 12.49], [-11.67, -8.64, 13.02], [-11.67, -11.85, 13.82], [-3.34, -8.21, 14.9], [-3.34, -11.41, 15.71], [-11.69, -9.58, 16.23], [-3.35, -6.84, 17.05], [-3.3, -9.11, 18.17], [-11.69, -6.39, 18.8], [-11.59, -10.47, 19.41], [-10.63, -7.34, 31.01], [-12.29, -9.71, 30.8], [-9.78, -9.69, 29.66], [-8.14, -0.23, 29.66], [-12.29, -9.71, 28.07], [-10.62, -7.34, 28.18], [-8.13, -0.22, 26.66], [-9.79, -9.71, 26.66], [-10.64, -7.35, 25.21], [-12.3, -9.73, 25.14], [-9.85, -9.74, 23.72], [-8.06, -0.19, 23.75], [-12.46, -9.71, 22.16], [-10.65, -7.39, 22.23], [-8.16, -0.43, 21.0], [-9.74, -9.66, 20.9], [-0.63, -0.21, 31.01], [-2.29, -2.59, 30.8], [-9.78, -2.57, 29.66], [-1.47, -4.98, 29.66], [-2.29, -2.59, 28.07], [-0.62, -0.21, 28.18], [-1.46, -4.97, 26.66], [-9.79, -2.58, 26.66], [-0.59, -0.24, 25.26], [-2.29, -2.58, 25.14], [-9.8, -2.66, 23.71], [-1.47, -4.92, 23.78], [-2.4, -2.45, 22.1], [-0.49, -0.35, 22.42], [-1.6, -5.01, 21.08], [-9.74, -2.59, 20.72], [-3.96, -4.96, 31.01], [-5.62, -7.34, 30.8], [-3.11, -7.32, 29.66], [-4.8, -9.73, 29.66], [-5.62, -7.34, 28.07], [-3.96, -4.96, 28.18], [-4.8, -9.72, 26.66], [-3.12, -7.33, 26.66], [-3.95, -4.96, 25.24], [-5.61, -7.35, 25.29], [-3.09, -7.37, 23.74], [-4.8, -9.77, 23.77], [-5.63, -7.27, 22.56], [-3.97, -4.91, 22.39], [-5.4, -8.67, 20.27], [-3.14, -7.24, 20.87], [-7.29, -9.71, 31.01], [-5.62, -0.21, 30.8], [-3.11, -0.19, 29.66], [-4.8, -2.61, 29.66], [-5.62, -0.21, 28.07], [-7.29, -9.71, 28.18], [-4.8, -2.6, 26.66], [-3.12, -0.21, 26.66], [-7.31, -9.72, 25.27], [-5.62, -0.22, 25.16], [-3.11, -0.22, 23.8], [-4.78, -2.57, 23.72], [-5.48, -0.24, 22.21], [-7.32, -9.66, 22.46], [-4.96, -2.65, 20.67], [-5.87, -11.38, 21.2], [-7.29, -2.59, 31.01], [-8.96, -4.96, 30.8], [-6.44, -4.94, 29.66], [-8.14, -7.36, 29.66], [-8.96, -4.96, 28.07], [-7.29, -2.59, 28.18], [-8.13, -7.35, 26.66], [-6.45, -4.96, 26.66], [-7.31, -2.56, 25.22], [-8.98, -4.96, 25.19], [-6.49, -4.93, 23.86], [-8.17, -7.35, 23.82], [-8.96, -5.04, 22.3], [-7.29, -2.59, 22.32], [-8.1, -7.56, 20.96], [-6.41, -4.94, 21.16]], "largest_force_eV_per_A": 0.066}, "notes_on_the_results": {"warnings": ["The interface has rearranged, moving an atom of Pt in YPt₃ by 1.4 Å. The work includes that, and another search could end elsewhere."]}, "run_times": ["structure search with the learned potential PET-MAD and D3 (176 atoms): 531 s on 16 vCPUs (AMD EPYC).", "r²SCAN+rVV10 relaxation of a slab in our DFT code, 7 runs (80 to 176 atoms): 40 to 701 s each on 16 vCPUs (AMD EPYC, Intel Xeon).", "r²SCAN+rVV10 single point of a slab in our DFT code, 3 runs (176 atoms): 224 to 486 s each on 60 vCPUs (AMD EPYC, Intel Xeon).", "r²SCAN+rVV10 single point of a slab in our DFT code, 4 runs (80 to 96 atoms): 151 to 213 s each on 16 vCPUs (AMD EPYC, Intel Xeon)."]}